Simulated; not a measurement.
{"formula": "K2Zn(SeO4)2·6H2O", "space_group": "P2_1/c", "property": "orbital make-up of the electronic states", "method": {"name": "r²SCAN, with Löwdin's projections of the states", "program": "our DFT code", "known_error": "In our tests on 61 crystals, our DFT code and VASP agreed within 0.05 eV on a centre and 1 point on a share nine times in ten, but another choice of orbitals often changes a share by 10 to 60% of itself, and typically moves a centre by 0.1 eV, or by 0.3 for an early metal's d and 0.7 for a metal's p."}, "notes": ["Our DFT code projects the states on free atoms' orbitals, made orthogonal by Löwdin's method, and our own script averages over energy, so counts and shares are approximate.", "A shell's centre is the mean energy of the middle 80% of its filled states, over all its element's atoms, and its marks are the means around their 10% and 90% points. Its count includes its share of the bonds, so a formally empty shell has one too.", "What a shell has below the lowest energy that is counted, as in the 2s bands of N, O and F, is left out, so its count can be short.", "In our tests against measurement (in arXiv:1505.05245 and arXiv:2007.11150), r²SCAN put the d states of Zn and Cd 1.6 to 3.2 eV too high.", "Energies are from the valence-band top, and states are counted down to −12 eV, or −17 for K 3p and Zn 3d. A shell may have gaps between its marks, so its centre is a mean and needn't be a level. Weight in a distant band can pull a mark far out, and the centre too.", "The shares of the highest filled and the lowest empty state are means over any states that are degenerate with them. Those within 0.3 eV can differ, since a flatter band nearby can outweigh that state.", "These states are calculated without spin–orbit coupling, which would split Se 4p.", "The remaining notes are on the crystal's structure and ground state.", "The gap in r²SCAN is typically 20 to 30% too narrow, by our tests."], "caution": "Some of these results are doubtful; see the notes after them.", "values": {"filled_shells": {"K 3p": {"electrons_per_atom": 6.0, "centre_eV": -10.9, "lower_mark_eV": -10.9, "upper_mark_eV": -10.8}, "Zn 3d": {"electrons_per_atom": 10.0, "centre_eV": -3.19, "lower_mark_eV": -4.7, "upper_mark_eV": -1.0}, "H 1s": {"electrons_per_atom": 0.4, "centre_eV": -6.63, "lower_mark_eV": -7.6, "upper_mark_eV": -3.7}, "Se 4p": {"electrons_per_atom": 1.4, "centre_eV": -4.92, "lower_mark_eV": -6.1, "upper_mark_eV": -3.6}, "O 2p": {"electrons_per_atom": 5.0, "centre_eV": -2.62, "lower_mark_eV": -6.6, "upper_mark_eV": -0.4}}, "shares_within_0.3_eV_of_the_valence_band_top_percent": {"O 2p": 82, "Zn 3d": 15, "the rest": 2}, "shares_within_0.3_eV_of_the_conduction_band_bottom_percent": {"O 2p": 24, "H 1s": 9, "the rest": 67}, "shares_of_the_highest_filled_state_percent": {"O 2p": 77, "Zn 3d": 21, "the rest": 2}, "shares_of_the_lowest_empty_state_percent": {"O 2p": 20, "H 1s": 9, "the rest": 71}}, "structure": {"cell": {"a": 6.276, "b": 12.31, "c": 9.136, "beta": 103.8}, "sites": [["K", "4e", 0.3403, 0.1619, 0.639], ["Zn", "2a", 0, 0, 0], ["H", "4e", 0.0048, 0.1885, 0.8594], ["H", "4e", 0.0732, 0.5991, 0.7646], ["H", "4e", 0.0982, 0.1229, 0.2516], ["H", "4e", 0.3173, 0.0834, 0.2133], ["H", "4e", 0.3333, 0.6396, 0.5278], ["H", "4e", 0.3344, 0.5558, 0.3978], ["Se", "4e", 0.2766, 0.6334, 0.0856], ["O", "4e", 0.0329, 0.6742, 0.104], ["O", "4e", 0.0358, 0.1141, 0.8309], ["O", "4e", 0.1694, 0.111, 0.1685], ["O", "4e", 0.2544, 0.5683, 0.926], ["O", "4e", 0.2937, 0.5646, 0.4946], ["O", "4e", 0.3913, 0.5517, 0.2254], ["O", "4e", 0.4397, 0.7394, 0.0907]], "relaxed_in": "r²SCAN", "starting_structure": "a calculated one from the Materials Project"}, "ground_state": {"method": "r²SCAN", "program": "our DFT code", "energy_above_hull_meV_per_atom": 0, "magnetic_order": "none"}, "notes_on_the_results": {"notes": ["The highest energy at which K 3p holds most of the states is −10.84 eV, and the next band begins 1.35 eV above that.", "The rest of the states lies in shells that aren't named, such as most elements' outer s, or in no orbital, as between the atoms. At the conduction-band bottom it is so large that the named shells are a poor description. Most metals' empty p shells aren't projected on, so their neighbours' counts and shares take in part of that weight."]}, "run_times": {"this_property": ["Our DFT code, r²SCAN single point with density of states (62 atoms, 36 k-points, 315-point k-mesh for the density of states): 3.1 min on 16 vCPUs (Intel Xeon)."]}}